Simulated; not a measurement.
{"formula": "WCr3", "space_group": "Fm-3m", "property": "relaxed structure and formation energy", "method": {"name": "r²SCAN", "program": "dft", "known_error": "On magnetic metals in our tests, it missed measured formation enthalpies by 0.08 eV per atom and volumes by 2% on average. Its competing phases and elements may have used any of our builds. Put on one zero, their energies agreed within 0.13 meV per atom in nine of ten, but about one magnetic run in fifty ended in another state."}, "notes": ["A learned potential took the relaxation's first steps, and DFT finished it. No distortion of lower symmetry was looked for, except any that an order of spins or orbitals brings, so the crystal may be unstable against one.", "The values with spin–orbit coupling rest on a further run, with no atom moved and the spins started along c. All the others leave it out.", "The hull is built from a list of measured and predicted phases of these elements, in the same method. Most of those were relaxed by a learned potential and then loosely by DFT, which in a few left the potential's cell as it was.", "In our tests the cohesive energies of 22 transition metals missed by 0.4 eV per atom on average, and a compound carries its elements' errors in proportion.", "The states at the Fermi level are averaged over about 0.1 eV.", "A label such as Cr1 counts that element's sites, in the structure's order.", "The formation energy is relative to bcc W and antiferromagnetic bcc Cr.", "Our list of phases has no other structure of this formula, so none was compared.", "r²SCAN puts the magnetic metals Cr, Fe and Co too low in energy beside many of their compounds, so one that has been made can seem unstable, most of all where that element is among its competing phases. In our tests, the formation energies of CoSb, Co₂P, Zr₂Co, HfCo₂, FeGe, FeSi and Cr₃Si lay about 0.1 to 0.2 eV per atom above measured ones, but those of Pt's alloys with Cr or Fe (CrPt₃, FePt, FePt₃ and Fe₃Pt) lay about as far below.", "The magnetic orders were compared without spin–orbit coupling, which is strong on W, and can change which is lowest.", "r²SCAN can give a metal moments that are too large, or that the real one lacks, and can choose the wrong order.", "r²SCAN's large moments on Cr made several metals' volumes over 5% too large in our tests."], "values": {"formation_energy_eV_per_atom": 0.126, "energy_above_hull_meV_per_atom": 126, "cohesive_energy_eV_per_atom": 4.48, "band_gap_eV": 0.0, "states_at_fermi_level_per_eV_per_atom": 0.2, "unenhanced_sommerfeld_coefficient_mJ_per_K2_per_mol_of_atoms": 0.47, "density_g_per_cm3": 10.55, "volume_Å3_per_atom": 13.37, "magnetic_order": "ferrimagnetic", "kind_of_order_is_decided_in_this_method": true, "net_moment_μB_per_formula_unit": 0.06, "formation_energy_with_spin_orbit_eV_per_atom": 0.134, "band_gap_with_spin_orbit_eV": 0.0, "states_at_fermi_level_with_spin_orbit_per_eV_per_atom": 0.17, "dimensions_of_bonding": 3, "is_polar": false, "nearest_neighbours_Å": {"Cr–Cr": 2.59, "W–Cr": 2.59}, "neighbours": {"W": "14 Cr (8 at 2.59 and 6 at 2.99 Å)", "Cr1": "8 Cr at 2.59 Å and 6 W at 2.99 Å", "Cr2": "10 Cr (4 at 2.59 and 6 at 2.99 Å) and 4 W at 2.59 Å"}, "lowest_mixture_of_other_formulas": [{"formula": "Cr", "share_of_atoms": 0.75}, {"formula": "W", "share_of_atoms": 0.25}], "energy_above_that_mixture_meV_per_atom": 126}, "structure": {"cell": {"a": 5.981}, "sites": [["W", "4a", 0, 0, 0], ["Cr", "4b", 0.5, 0.5, 0.5], ["Cr", "8c", 0.25, 0.25, 0.25]], "relaxed_in": "r²SCAN", "before_relaxation": {"source": "a calculated one from the Alexandria database", "space_group": "Fm-3m", "cell": {"a": 5.899}, "sites": [["W", "4a", 0, 0, 0], ["Cr", "4b", 0.5, 0.5, 0.5], ["Cr", "8c", 0.25, 0.25, 0.25]]}}, "notes_on_the_results": {"notes": ["Its electrons could fill whole bands, but these overlap the next by at least 0.83 eV."]}, "run_times": {"relaxation_and_ground_state": ["The learned potential PET-OMat, first guess at the structure, which DFT may not use (4 atoms): 11 s on 4 vCPUs (AMD EPYC).", "r²SCAN single point, 18 runs (spin-polarised): from 3 s (4 atoms, 6×6×6 k-mesh) to 3.9 min (8 atoms, 256 k-points, light settings) on 4 vCPUs, summing to 8.8 min.", "r²SCAN relaxation, 5 runs (4 atoms): from 3 s (9×9×9 k-mesh, 6 steps) to 14 s (9×9×9 k-mesh, spin-polarised, 8 steps) on 4 vCPUs (AMD EPYC), summing to 41 s.", "r²SCAN single point, 5 runs (4 atoms, light settings): from 3 s (9×9×9 k-mesh) to 5 s (9×9×9 k-mesh, spin-polarised) on 4 vCPUs, summing to 17 s.", "r²SCAN relaxation, 2 runs (8 atoms, 392 k-points, spin-polarised, 9 steps): 99 s to 4.1 min each on 4 vCPUs (AMD EPYC 9R45).", "r²SCAN single point with band energies (4 atoms, 16×16×16 k-mesh, bands at 145 k-points, spin-polarised): 7 s on 4 vCPUs (AMD EPYC 9R45).", "r²SCAN single point with density of states (4 atoms, 14×14×14 k-mesh, spin-polarised): 8 s on 4 vCPUs (Intel Xeon 6975P-C).", "r²SCAN+SOC single point with density of states (4 atoms, 14×14×14 k-mesh): 36 s on 16 vCPUs (AMD EPYC).", "Together these used 73 vCPU-minutes."]}}